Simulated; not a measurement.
{"formula": "Cr2NiPd6", "space_group": "Fmmm", "property": "Bader charges", "method": {"name": "r²SCAN, with Bader's analysis of the density", "program": "our DFT code", "known_error": "In our tests on over 100 crystals, our DFT code's and VASP's mean charges of an element differed by 0.01 e in the median, and by about 0.3 e at most, in perchlorates, where our DFT code's match a calculation with all the electrons."}, "notes": ["Sites are numbered by element in the order of the structure's list, and are given only where an element's atoms differ by 0.05 e or more.", "A Bader charge is not an oxidation state: in a salt it's usually smaller, and in an alloy it also counts how the atoms share the space.", "Our own script averages the atoms' charges, and gives any maximum of the density on a bond between two like atoms of a non-metal or metalloid to those atoms.", "Electrons between the atoms, as in an electride, count as an atom's unless the density has a maximum there.", "The remaining notes are on the crystal's structure and ground state.", "r²SCAN puts the magnetic metals Cr, Fe and Co too low in energy beside many of their compounds, so one that has been made can seem unstable, most of all where that element is among its competing phases.", "r²SCAN can give a metal moments that are too large, or that the real one lacks, and can choose the wrong order."], "structure": {"cell": {"a": 3.879, "b": 11.299, "c": 11.669}, "sites": [["Cr", "8i", 0, 0, 0.3358], ["Ni", "4a", 0, 0, 0], ["Pd", "8h", 0, 0.3412, 0], ["Pd", "16m", 0, 0.1592, 0.1661]], "relaxed_in": "r²SCAN", "starting_structure": "a calculated one from the Alexandria database"}, "values": {"mean_charges_e": {"Cr": 0.96, "Ni": 0.15, "Pd": -0.35}, "charges_of_unlike_sites_e": {"Pd1": -0.3, "Pd2": -0.37}, "mean_basin_volumes_Å3": {"Cr": 10.3, "Ni": 11.4, "Pd": 16.0}}, "ground_state": {"method": "r²SCAN", "program": "our DFT code", "energy_above_hull_meV_per_atom": 33, "magnetic_order": "antiferromagnetic"}, "run_times": {"this_property": ["Our DFT code, r²SCAN single point with Bader charges (18 atoms, 324 k-points, spin-polarised): 71 s on 16 vCPUs (AMD EPYC)."]}}